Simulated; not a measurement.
{"formula": "La2MgZrO", "space_group": "P4/mmm", "property": "orbital make-up of the electronic states", "method": {"name": "r²SCAN, with Löwdin's projections of the states", "program": "our DFT code", "known_error": "In our tests on 61 crystals, our DFT code and VASP agreed within 0.05 eV on a centre and 1 point on a share nine times in ten, but another choice of orbitals often changes a share by 10 to 60% of itself, and typically moves a centre by 0.1 eV, or by 0.3 for an early metal's d and 0.7 for a metal's p."}, "notes": ["Our DFT code projects the states on free atoms' orbitals, made orthogonal by Löwdin's method, and our own script averages over energy, so counts and shares are approximate.", "A shell's centre is the mean energy of the middle 80% of its filled states, over all its element's atoms, and its marks are the means around their 10% and 90% points. Its count includes its share of the bonds, so a formally empty shell has one too.", "What a shell has below the lowest energy that is counted, as in the 2s bands of N, O and F, is left out, so its count can be short.", "Energies are from the Fermi level, and states are counted down to −12 eV. A shell may have gaps between its marks, so its centre is a mean and needn't be a level. Weight in a distant band can pull a mark far out, and the centre too.", "Densities of states are of both spins, and are converged to about 5%, except beside narrow peaks and in dips. Those at the Fermi level are averaged over about 0.1 eV, so beside a steep edge they take in its tail.", "The rest of the states lies in shells that aren't named, such as most elements' outer s, or in no orbital, as between the atoms. Most metals' empty p shells aren't projected on, so their neighbours' counts and shares take in part of that weight.", "The d shell of La is wide enough to take in part of the neighbours' states, so its weight in the filled states and at the Fermi level can be too high.", "The f shell of La is empty in the free atom, so its count is mixed in from other states, and its weight in the filled states and at the Fermi level depends much on the projection.", "The remaining notes are on the crystal's structure and ground state.", "r²SCAN can give a metal moments that are too large, or that the real one lacks, and can choose the wrong order."], "values": {"filled_shells": {"La 5d": {"electrons_per_atom": 2.5, "centre_eV": -1.29, "lower_mark_eV": -4.2, "upper_mark_eV": -0.3}, "La 4f": {"electrons_per_atom": 0.1, "centre_eV": -1.41, "lower_mark_eV": -5.7, "upper_mark_eV": -0.1}, "Zr 4d": {"electrons_per_atom": 2.7, "centre_eV": -1.59, "lower_mark_eV": -6.1, "upper_mark_eV": -0.3}, "O 2p": {"electrons_per_atom": 4.8, "centre_eV": -5.94, "lower_mark_eV": -6.9, "upper_mark_eV": -5.2}}, "states_at_the_fermi_level_per_eV_per_atom": 0.73, "mean_states_per_eV_per_atom_in_ranges_from_the_fermi_level": {"−1.5 to 0 eV": 0.83, "−0.3 to 0 eV": 0.65, "0 to 0.3 eV": 0.78, "0 to 1.5 eV": 0.88}, "shares_at_the_fermi_level_percent": {"La 5d": 55, "Zr 4d": 23, "La 4f": 7, "O 2p": 1, "the rest": 14}, "states_at_the_fermi_level_per_eV_per_atom_of_its_element": {"La 5d": 1.01, "La 4f": 0.12, "Zr 4d": 0.85, "O 2p": 0.024}}, "structure": {"cell": {"a": 5.335, "c": 4.294}, "sites": [["La", "2e", 0, 0.5, 0.5], ["Mg", "1a", 0, 0, 0], ["Zr", "1c", 0.5, 0.5, 0], ["O", "1d", 0.5, 0.5, 0.5]], "relaxed_in": "r²SCAN", "starting_structure": "a calculated one from the Alexandria database"}, "ground_state": {"method": "r²SCAN", "program": "our DFT code", "energy_above_hull_meV_per_atom": 84, "magnetic_order": "antiferromagnetic"}, "notes_on_the_results": {"notes": ["Within 1.5 eV of the Fermi level the density of states, per eV and atom and averaged over about 0.1 eV, is highest (1.38) at +1.05 eV. Within 1.5 eV of the Fermi level it is lowest (0.53) at −1.45 eV."]}, "run_times": {"this_property": ["Our DFT code, r²SCAN single point with density of states (10 atoms, 200 k-points, 1,215-point k-mesh for the density of states, spin-polarised): 21 s on 16 vCPUs (AMD EPYC)."]}}